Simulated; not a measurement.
{"formula": "Ba3Pt2In9", "space_group": "Immm", "property": "Bader charges", "method": {"name": "r²SCAN, with Bader's analysis of the density", "program": "our DFT code", "known_error": "In our tests on over 100 crystals, our DFT code's and VASP's mean charges of an element differed by 0.01 e in the median, and by about 0.3 e at most, in perchlorates, where our DFT code's match a calculation with all the electrons."}, "notes": ["Sites are numbered by element in the order of the structure's list, and are given only where an element's atoms differ by 0.05 e or more.", "A Bader charge is not an oxidation state: in a salt it's usually smaller, and in an alloy it also counts how the atoms share the space.", "Our own script averages the atoms' charges, and gives any maximum of the density on a bond between two like atoms of a non-metal or metalloid to those atoms.", "Electrons between the atoms, as in an electride, count as an atom's unless the density has a maximum there.", "The values leave out spin–orbit coupling."], "values": {"mean_charges_e": {"Ba": 1.21, "Pt": -1.24, "In": -0.13}, "charges_of_unlike_sites_e": {"In1": -0.23, "In2": -0.03, "In3": -0.19}, "mean_basin_volumes_Å3": {"Ba": 27.9, "Pt": 28.7, "In": 27.2}}, "structure": {"cell": {"a": 4.819, "b": 11.539, "c": 13.892}, "sites": [["Ba", "2a", 0, 0, 0], ["Ba", "4i", 0, 0, 0.3179], ["Pt", "4h", 0, 0.2353, 0.5], ["In", "2d", 0.5, 0, 0.5], ["In", "8l", 0, 0.2816, 0.1163], ["In", "8l", 0, 0.3595, 0.3314]], "relaxed_in": "r²SCAN", "starting_structure": "a calculated one from the Alexandria database"}, "ground_state": {"method": "r²SCAN", "program": "our DFT code", "energy_above_hull_meV_per_atom": 92, "magnetic_order": "none"}, "run_times": {"this_property": ["Our DFT code, r²SCAN single point with Bader charges (14 atoms, 288 k-points): 10 s on 16 vCPUs (AMD EPYC)."]}}